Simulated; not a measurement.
{"formula": "Hf4GeSb7", "space_group": "Pm", "property": "Bader charges", "method": {"name": "r²SCAN, with Bader's analysis of the density", "program": "our DFT code", "known_error": "In our tests on over 100 crystals, our DFT code's and VASP's mean charges of an element differed by 0.01 e in the median, and by about 0.3 e at most, in perchlorates, where our DFT code's match a calculation with all the electrons."}, "notes": ["Sites are numbered by element in the order of the structure's list, and are given only where an element's atoms differ by 0.05 e or more.", "A Bader charge is not an oxidation state: in a salt it's usually smaller, and in an alloy it also counts how the atoms share the space.", "Our own script averages the atoms' charges, and gives any maximum of the density on a bond between two like atoms of a non-metal or metalloid to those atoms.", "Electrons between the atoms, as in an electride, count as an atom's unless the density has a maximum there.", "The values leave out spin–orbit coupling."], "values": {"mean_charges_e": {"Hf": 1.5, "Ge": -0.6, "Sb": -0.77}, "charges_of_unlike_sites_e": {"Sb1": -0.9, "Sb2": -0.93, "Sb3": -0.57, "Sb4": -0.64, "Sb5": -0.91, "Sb6": -0.55, "Sb7": -0.92}, "mean_basin_volumes_Å3": {"Hf": 15.4, "Ge": 21.0, "Sb": 27.8}}, "structure": {"cell": {"a": 7.325, "b": 3.961, "c": 9.549, "beta": 90.43}, "sites": [["Hf", "1a", 0, 0, 0], ["Hf", "1a", 0.4926, 0, 0.172], ["Hf", "1b", 0.0173, 0.5, 0.5059], ["Hf", "1b", 0.5182, 0.5, 0.684], ["Ge", "1a", 0.3903, 0, 0.8864], ["Sb", "1a", 0.3247, 0, 0.4922], ["Sb", "1a", 0.8296, 0, 0.6967], ["Sb", "1a", 0.8869, 0, 0.2941], ["Sb", "1b", 0.1467, 0.5, 0.8016], ["Sb", "1b", 0.1879, 0.5, 0.19], ["Sb", "1b", 0.6228, 0.5, 0.3864], ["Sb", "1b", 0.6788, 0.5, 0.9825]], "relaxed_in": "r²SCAN", "starting_structure": "a calculated one from the Materials Project"}, "ground_state": {"method": "r²SCAN", "program": "our DFT code", "energy_above_hull_meV_per_atom": 6, "magnetic_order": "none"}, "run_times": {"this_property": ["Our DFT code, r²SCAN single point with Bader charges (12 atoms, 320 k-points): 45 s on 16 vCPUs (AMD EPYC)."]}}